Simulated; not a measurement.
{"formula": "Mg3MnO4", "space_group": "I4/mmm", "property": "infrared spectrum", "method": {"name": "r²SCAN+U (U = 1.7 eV on Mn), from the harmonic vibrations at Γ and the Born charges, with those charges from Berry phases, and with the electronic permittivity in HSE06", "program": "dft", "known_error": "In our tests of r²SCAN on 200 measured infrared and Raman lines of 41 crystals, half of the frequencies were within 1.6% and nine in ten within 7%, soft ones worst, but no intensity was compared with a measurement; none of those tests was on a magnet."}, "notes": ["Only a few kinds of bond are examined in naming a mode's motion, so it may also stretch others.", "The magnetic order has less symmetry than the atoms, and the modes are averaged over its domains, so any splitting that it causes is left out.", "The lines are at their harmonic, transverse frequencies. Stability away from Γ wasn't calculated. Intensities are areas, averaged over directions and for a mole of the formula as it's written. A relative one has the largest as 100, and is null where symmetry forbids the line. Brackets give the direction of the field that is absorbed. Only the main shares of the kinetic energy are given.", "The remaining notes are on the crystal's structure and ground state.", "In our tests on oxides of divalent Mn or Ni, the gap in r²SCAN with a U was mostly too narrow, by up to 1.8 eV.", "r²SCAN+U can choose the wrong magnetic order, or give one to a crystal that really has none."], "caution": "Some of these results are doubtful; see the notes after them.", "values": {"infrared_active_lines": 9, "strongest_line_cm-1": 345, "its_intensity_km_per_mol": 2681, "total_intensity_km_per_mol": 5009, "highest_polar_longitudinal_frequency_cm-1": 683, "lines": [{"frequency_cm-1": 225, "symmetry": "Eu (⊥ c)", "relative_intensity": 2, "raman_active": false, "kinetic_energy": "Mn 54%, Mg 28%, O 18%"}, {"frequency_cm-1": 230, "symmetry": "A2u (∥ c)", "relative_intensity": 8, "raman_active": false, "kinetic_energy": "Mn 68%, O 20%", "motion": "stretches Mn–O"}, {"frequency_cm-1": 314, "symmetry": "Eu (⊥ c)", "relative_intensity": 8, "raman_active": false, "kinetic_energy": "Mg 80%"}, {"frequency_cm-1": 315, "symmetry": "B1g", "relative_intensity": null, "raman_active": true, "kinetic_energy": "Mg 100%"}, {"frequency_cm-1": 345, "symmetry": "Eu (⊥ c)", "relative_intensity": 100, "raman_active": false, "kinetic_energy": "O 51%, Mg 49%", "motion": "stretches Mg–O"}, {"frequency_cm-1": 349, "symmetry": "Eg", "relative_intensity": null, "raman_active": true, "kinetic_energy": "Mg 100%"}, {"frequency_cm-1": 358, "symmetry": "A2u (∥ c)", "relative_intensity": 38, "raman_active": false, "kinetic_energy": "Mg 61%, O 37%", "motion": "stretches Mg–O"}, {"frequency_cm-1": 384, "symmetry": "B2u", "relative_intensity": null, "raman_active": false, "kinetic_energy": "O 100%", "motion": "stretches Mg–O"}, {"frequency_cm-1": 407, "symmetry": "Eu (⊥ c)", "relative_intensity": 2, "raman_active": false, "kinetic_energy": "O 93%", "motion": "stretches Mg–O"}, {"frequency_cm-1": 418, "symmetry": "A2u (∥ c)", "relative_intensity": 10, "raman_active": false, "kinetic_energy": "Mg 87%"}, {"frequency_cm-1": 456, "symmetry": "A1g", "relative_intensity": null, "raman_active": true, "kinetic_energy": "O 100%", "motion": "stretches Mn–O and Mg–O"}, {"frequency_cm-1": 457, "symmetry": "Eg", "relative_intensity": null, "raman_active": true, "kinetic_energy": "O 100%", "motion": "stretches Mg–O"}, {"frequency_cm-1": 487, "symmetry": "Eu (⊥ c)", "relative_intensity": 13, "raman_active": false, "kinetic_energy": "O 95%", "motion": "stretches Mn–O"}, {"frequency_cm-1": 520, "symmetry": "A2u (∥ c)", "relative_intensity": 5, "raman_active": false, "kinetic_energy": "O 98%"}]}, "structure": {"cell": {"a": 4.278, "c": 8.567}, "sites": [["Mg", "2a", 0, 0, 0], ["Mg", "4d", 0, 0.5, 0.25], ["Mn", "2b", 0, 0, 0.5], ["O", "4c", 0, 0.5, 0], ["O", "4e", 0, 0, 0.2408]], "relaxed_in": "r²SCAN+U (U = 1.7 eV on Mn)", "starting_structure": "a calculated one from the Materials Project"}, "ground_state": {"method": "r²SCAN+U", "program": "dft", "energy_above_hull_meV_per_atom": 24, "magnetic_order": "antiferromagnetic"}, "notes_on_the_results": {"notes": ["Those differ slightly, which adds to the error of any difference between the runs, and can by itself fail a check.", "The field's k-mesh was a little too coarse. So HSE06's response is corrected by half of the change that PBEsol+U shows from that mesh to a converged one, since HSE06's electronic permittivity changed by about that share in our tests. Uncorrected, the mean electronic permittivity is 3.37. In our tests HSE06's electronic permittivity was 5% below the measured one in MnO, and 7 to 25% below PBEsol+U's in four oxides.", "By symmetry, the optical modes are A1g + B1g + 2Eg, seen in Raman spectra alone; 4A2u + 5Eu, seen in infrared spectra alone; and B2u, seen in neither.", "The Born charges, as means over directions and each element's atoms, are 2.03 for Mg, 2.29 for Mn and −2.09 for O."]}, "run_times": {"this_property": ["r²SCAN+U finite-difference Γ-point phonons with their ground state (16 atoms, 60 k-points, spin-polarised): 59 s on 16 vCPUs (AMD EPYC).", "r²SCAN+U single point with Berry-phase polarisation, 8 runs (16 atoms, 100 k-points, spin-polarised): 14 to 32 s each on 4 vCPUs (AMD EPYC), summing to 3.7 min.", "r²SCAN+U single point with Berry-phase polarisation, 4 runs (16 atoms, 100 k-points, spin-polarised): 8 to 13 s each on 16 vCPUs (AMD EPYC), summing to 45 s.", "HSE06 single point (16 atoms, 16 k-points, spin-polarised): 19 s on 16 vCPUs (AMD EPYC).", "HSE06 DFPT permittivity and Born charges with their ground state (16 atoms, 16 k-points, spin-polarised): 6.5 min on 16 vCPUs (AMD EPYC).", "PBEsol+U single point, 2 runs (16 atoms, spin-polarised): 8 s (60 k-points) and 14 s (216 k-points) on 4 vCPUs.", "PBEsol+U single point with band energies (16 atoms, 216 k-points, bands at 77 k-points, spin-polarised): 10 s on 16 vCPUs (AMD EPYC).", "PBEsol+U single point with band energies (16 atoms, 216 k-points, bands at 14 k-points, spin-polarised): 15 s on 4 vCPUs (AMD EPYC).", "PBEsol+U DFPT permittivity and Born charges with their ground state (16 atoms, 16 k-points, spin-polarised): 57 s on 4 vCPUs (AMD EPYC).", "PBEsol+U DFPT permittivity and Born charges with their ground state (16 atoms, 5×5×5 k-mesh, further k-points of its own for the field's response, spin-polarised): 23 s on 16 vCPUs (AMD EPYC).", "Together these used 2.8 vCPU-hours."]}}